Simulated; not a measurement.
{"formula": "Hf2Ni3Al9", "space_group": "C2/c", "property": "electric field gradients and quadrupole couplings", "method": {"name": "r²SCAN", "program": "our DFT code", "known_error": "In our tests on 74 crystals, 83 quadrupole couplings of various elements lay typically 10% from the measured ones, and within 25% four times in five, though small ones can be far off."}, "notes": ["The gradients are for atoms at rest. Vzz is the tensor's principal value of largest size. A coupling is the size of eQVzz/h, for the isotope's tabulated quadrupole moment Q (Stone, IAEA, INDC(NDS)-0833, 2021). A site's number counts its element's sites in the structure's order.", "Spin–orbit coupling is left out, which can move the gradients at and beside Hf. In our tests it moved some heavy elements' by next to nothing, and Bi's in Bi₂Se₃ by over half."], "caution": "Some of these results are doubtful; see the notes after them.", "values": {"sites": {"Hf": {"Vzz_1e21_V_per_m2": -8.1, "asymmetry": 0.7, "isotope": "177Hf", "quadrupole_coupling_size_MHz": 660, "highest_NQR_line_MHz": 134}, "Ni1": {"Vzz_1e21_V_per_m2": 0.56, "asymmetry": 0.6, "isotope": "61Ni", "quadrupole_coupling_size_MHz": 2.18, "highest_NQR_line_MHz": 1.15}, "Ni2": {"Vzz_1e21_V_per_m2": 0.97, "asymmetry": 0.56, "isotope": "61Ni", "quadrupole_coupling_size_MHz": 3.81, "highest_NQR_line_MHz": 2.0}, "Al1": {"Vzz_1e21_V_per_m2": -1.63, "asymmetry": 0.81, "Vzz_axis": "at 23° to its shortest bond (to Ni)", "isotope": "27Al", "quadrupole_coupling_size_MHz": 5.79, "highest_NQR_line_MHz": 1.58}, "Al2": {"Vzz_1e21_V_per_m2": 0.61, "asymmetry": 0.66, "Vzz_axis": "at 83° to its shortest bond (to Ni)", "isotope": "27Al", "quadrupole_coupling_size_MHz": 2.17, "highest_NQR_line_MHz": 0.608}, "Al3": {"Vzz_1e21_V_per_m2": 3.2, "asymmetry": 0.02, "Vzz_axis": "at 74° to its shortest bond (to Ni)", "isotope": "27Al", "quadrupole_coupling_size_MHz": 11.3, "highest_NQR_line_MHz": 3.4}, "Al4": {"Vzz_1e21_V_per_m2": 1.18, "asymmetry": 1.0, "isotope": "27Al", "quadrupole_coupling_size_MHz": 4.18, "highest_NQR_line_MHz": 1.11}, "Al5": {"Vzz_1e21_V_per_m2": 0.87, "asymmetry": 0.15, "Vzz_axis": "at 35° to its shortest bond (to Ni)", "isotope": "27Al", "quadrupole_coupling_size_MHz": 3.08, "highest_NQR_line_MHz": 0.92}}}, "structure": {"cell": {"a": 12.754, "b": 7.238, "c": 9.921, "beta": 115.85}, "sites": [["Hf", "8f", 0.1744, 0.0825, 0.2479], ["Ni", "4c", 0.25, 0.25, 0], ["Ni", "8f", 0.0858, 0.2436, 0.5031], ["Al", "4e", 0, 0.348, 0.25], ["Al", "8f", 0.0583, 0.073, 0.9221], ["Al", "8f", 0.102, 0.4113, 0.0522], ["Al", "8f", 0.1087, 0.31, 0.7489], ["Al", "8f", 0.2281, 0.4132, 0.4314]], "relaxed_in": "r²SCAN", "starting_structure": "a calculated one from the Alexandria database"}, "ground_state": {"method": "r²SCAN", "program": "our DFT code", "energy_above_hull_meV_per_atom": 68, "magnetic_order": "none"}, "notes_on_the_results": {"notes": ["By Löwdin's projections, Al1's p orbital along the axis of Vzz holds 0.79 electrons, and the two across it 0.72 each on average; Al3's p orbital along the axis of Vzz holds 0.63 electrons, and the two across it 0.82 each on average; Al4's p orbital along the axis of Vzz holds 0.75 electrons, and the two across it 0.77 each on average. These counts move charge from anions to cations, so they compare only between sites with like neighbours, and to about 0.03 electron. In our tests an imbalance of under 0.2 electron followed the gradient poorly.", "The gradient at Ni1 and Ni2 is less sure than the known error says. In our repeats of gradients over 0.3 × 10²¹ V/m² that passed our other checks, our DFT code's and VASP's sizes differed by over a quarter at 17 of 48 sites of Ni and 12 of 44 of Ir, against 4% of all others.", "At Hf, Ni1 and Ni2, a coarser mesh of k-points may change the gradient by up to a quarter, or by 0.04 × 10²¹ V/m² where it is small.", "Where the asymmetry is near 1, Vzz's sign and axis say little."]}, "run_times": {"this_property": ["Our DFT code, r²SCAN single point with electric field gradients, 2 runs (28 atoms): 28 s (144 k-points) and 35 s (245 k-points) on 16 vCPUs (Intel Xeon).", "Our DFT code, r²SCAN single point (28 atoms, 240 k-points): 86 s on 16 vCPUs (Intel Xeon).", "Together these used 40 vCPU-minutes."]}}